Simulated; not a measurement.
{"formula": "Ag2Ir3O8", "space_group": "C2/m", "property": "plasma frequency and Fermi velocity", "method": {"name": "r²SCAN", "program": "The DFT code and BoltzTraP2 26.3.1", "known_error": "In our tests on 28 metals, its plasma frequencies missed the measured ones by 13% in the median and were mostly too high, most of all in the magnets Fe and FeSn, at 1.7 and 2.6 times the measured."}, "notes": ["BoltzTraP2 interpolated the bands from 3496 irreducible k-points. The sums over the Fermi surface are at 300 K, without spin–orbit coupling. The plasma frequency is Drude's, unscreened. All electrons are taken to have one mean free path λ, which isn't calculated. Correlations that make electrons heavier are left out.", "These are the figures of the magnetic order that is given, and can change much with that order.", "The remaining notes are on the crystal's structure and ground state.", "Without a U, r²SCAN can turn an insulating oxide or halide with moments into a metal.", "r²SCAN can give a metal moments that are too large, or that the real one lacks, and can choose the wrong order."], "caution": "The crystal's structure or ground state is in some doubt; see the notes after the results.", "structure": {"cell": {"a": 10.456, "b": 6.224, "c": 5.331, "beta": 101.18}, "sites": [["Ag", "4i", 0.3025, 0, 0.9373], ["Ir", "2a", 0, 0, 0], ["Ir", "4h", 0, 0.2573, 0.5], ["O", "4i", 0.0966, 0, 0.6994], ["O", "4i", 0.3955, 0, 0.3462], ["O", "8j", 0.0929, 0.2219, 0.2243]], "relaxed_in": "r²SCAN", "starting_structure": "a calculated one from the Alexandria database"}, "values": {"plasma_frequency_eV": 1.02, "rms_fermi_velocity_1e5_m_per_s": 1.16, "resistivity_times_mean_free_path_1e-16_ohm_m2": 59.4, "lowest_plasma_frequency_eV": 0.59, "highest_plasma_frequency_eV": 1.21, "resistivity_times_mean_free_path_along_best_axis_1e-16_ohm_m2": 44.5, "resistivity_times_mean_free_path_along_worst_axis_1e-16_ohm_m2": 140}, "ground_state": {"method": "r²SCAN", "program": "dft", "energy_above_hull_meV_per_atom": 98, "magnetic_order": "antiferromagnetic", "kind_of_order_is_decided_in_this_method": false}, "notes_on_the_results": {"notes": ["The plasma frequency is 1.21 eV along b, 1.16 at 3° from c and 0.59 at 3° from the normal to the bc plane, with a root mean square of 1.02. On their own k-mesh, these sums have 0.39 states per eV and atom at the Fermi level.", "The resistivity times λ is 44.5 × 10⁻¹⁶ Ω m² along b, 47.9 at 5° from c and 140 at 5° from the normal to the bc plane, with a harmonic mean of 59.4.", "The remaining notes are on the crystal's structure and ground state.", "The magnetic order is undecided, since the lowest states are too close to rank with confidence.", "Spin–orbit coupling takes the ground state's density of states at the Fermi level from 0.41 to 0.61 per eV per atom. So large a change may come from a sharp peak, and is then unreliable.", "The moments vanish in a run with spin–orbit coupling, so the magnetic order that is given may exist only without it."]}, "run_times": {"this_property": ["r²SCAN single point with band energies, 22 runs (26 atoms, 256 k-points, spin-polarised): from 54 s (bands at 168 k-points) to 4.0 min (bands at 350 k-points) on 16 vCPUs, summing to 38 min.", "BoltzTraP2, band interpolation and Boltzmann transport, 4 runs (26 atoms, 18 bands): from 4 s (78 irreducible k-points) to 14 s (1,278 irreducible k-points) on 4 vCPUs (AMD EPYC), summing to 30 s.", "BoltzTraP2, band interpolation and Boltzmann transport (26 atoms, 18 bands, 3,496 irreducible k-points): 29 s on 32 vCPUs (AMD EPYC).", "Together these used 10 vCPU-hours."]}}